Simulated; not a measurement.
{"formula": "CoNi6Ga", "space_group": "P4/mmm", "property": "magnetic moments under pressure", "method": {"name": "r²SCAN, from cells of slightly less and more volume with the shape and atoms relaxed, at 0 K", "program": "dft", "known_error": "In our tests of r²SCAN on three strongly magnetic metals, the net moment's fall with pressure was within 12% of the measured one in two of them, but three times too small in YFe₂, and in 29 crystals whose d ln m/d ln V was 1 or more, another meta-GGA found no magnetic order in half, and typically differed by a factor of two in the rest."}, "notes": ["The remaining notes are on the crystal's structure and ground state.", "r²SCAN puts the magnetic metals Cr, Fe and Co too low in energy beside many of their compounds, so one that has been made can seem unstable, most of all where that element is among its competing phases.", "r²SCAN can give a metal moments that are too large, or that the real one lacks, and can choose the wrong order."], "structure": {"cell": {"a": 3.509, "c": 7.055}, "sites": [["Co", "1a", 0, 0, 0], ["Ni", "1c", 0.5, 0.5, 0], ["Ni", "1d", 0.5, 0.5, 0.5], ["Ni", "4i", 0, 0.5, 0.2449], ["Ga", "1b", 0, 0, 0.5]], "relaxed_in": "r²SCAN", "starting_structure": "a calculated one from the Alexandria database"}, "values": {"log_moment_slope_with_log_volume": 0.61, "hydrostatic_bulk_modulus_GPa": 209}, "ground_state": {"method": "r²SCAN", "program": "dft", "energy_above_hull_meV_per_atom": 11, "magnetic_order": "ferromagnetic"}, "notes_on_the_results": {"notes": ["With 2% less and more volume (steps of 0.02 in ln V), and the shape and atoms relaxed, in the same magnetic order, the pressure changes by +4.38 and −3.98 GPa, which is a bulk modulus of 209 GPa. Each 1% of volume changes a by 0.33% and c by 0.35%.", "The integral of the spin density's size, which is 0.84 μB per atom, changes by −1.24% when squeezed and by +1.21% when stretched, so d ln m/d ln V is 0.61. The net moment changes by −0.049 and +0.047 μB per formula unit."]}, "run_times": {"this_property": ["r²SCAN relaxation in a fixed cell, 7 runs (8 atoms, 980 k-points, spin-polarised): from 9 s to 33 s (both of those: 2 steps) on 16 vCPUs, summing to 2.2 min."]}}